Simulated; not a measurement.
{"formula": "MnFeNb4O12", "space_group": "P2_1", "property": "orbital make-up of the electronic states", "method": {"name": "r²SCAN+U (U = 1.7 eV on Mn and 2.5 eV on Fe), with Löwdin's projections of the states", "program": "our DFT code", "known_error": "In our tests on eleven compounds of Cr to Ni, VASP's U, which acts on other orbitals than our DFT code's, gave the d states 1 to 9 points more of the valence edge, in one made the lowest empty state another band's, and moved the d states' centre up by up to 0.4 eV and the anion's p down by up to 0.6 in the five where those were compared, while another choice of orbitals often changes a share by 10 to 60% of itself."}, "notes": ["Our DFT code projects the states on free atoms' orbitals, made orthogonal by Löwdin's method, and our own script averages over energy, so counts and shares are approximate.", "A shell's centre is the mean energy of the middle 80% of its filled states, over all its element's atoms, and its marks are the means around their 10% and 90% points. Its count includes its share of the bonds, so a formally empty shell has one too.", "What a shell has below the lowest energy that is counted, as in the 2s bands of N, O and F, is left out, so its count can be short.", "Energies are from the valence-band top, and states are counted down to −12 eV. A shell may have gaps between its marks, so its centre is a mean and needn't be a level. Weight in a distant band can pull a mark far out, and the centre too.", "The U lowers the filled states of the shell that it acts on and raises the empty ones, so these figures depend on its size.", "The shares of the highest filled and the lowest empty state are means over any states that are degenerate with them. Those within 0.3 eV can differ, since a flatter band nearby can outweigh that state.", "The rest of the states lies in shells that aren't named, such as most elements' outer s, or in no orbital, as between the atoms. Most metals' empty p shells aren't projected on, so their neighbours' counts and shares take in part of that weight.", "The remaining notes are on the crystal's structure and ground state.", "In our tests on oxides, the gap in r²SCAN with a U missed measured ones by 0.5 eV on average, and was about as often too wide as too narrow.", "r²SCAN+U can choose the wrong magnetic order, or give one to a crystal that really has none.", "With a U, an order of the d orbitals can distort a crystal far more than it really does."], "caution": "The crystal's structure or ground state is in some doubt; see the notes after the results.", "values": {"filled_shells": {"Mn 3d": {"electrons_per_atom": 5.1, "centre_eV": -2.7, "lower_mark_eV": -5.5, "upper_mark_eV": -0.7}, "Fe 3d": {"electrons_per_atom": 6.1, "centre_eV": -3.38, "lower_mark_eV": -6.1, "upper_mark_eV": -0.3}, "Nb 4d": {"electrons_per_atom": 2.5, "centre_eV": -5.34, "lower_mark_eV": -6.7, "upper_mark_eV": -2.9}, "O 2p": {"electrons_per_atom": 4.9, "centre_eV": -4.17, "lower_mark_eV": -6.4, "upper_mark_eV": -2.3}}, "shares_within_0.3_eV_of_the_valence_band_top_percent": {"Fe 3d": 89, "O 2p": 6, "Nb 4d": 3, "the rest": 1}, "shares_within_0.3_eV_of_the_conduction_band_bottom_percent": {"Nb 4d": 75, "O 2p": 17, "Fe 3d": 2, "Mn 3d": 1, "the rest": 5}, "shares_of_the_highest_filled_state_percent": {"Fe 3d": 88, "O 2p": 7, "Nb 4d": 3, "the rest": 1}, "shares_of_the_lowest_empty_state_percent": {"Nb 4d": 74, "O 2p": 14, "Fe 3d": 6, "Mn 3d": 2, "the rest": 4}}, "structure": {"cell": {"a": 5.064, "b": 14.393, "c": 5.772, "beta": 90.2}, "sites": [["Mn", "2a", 0.2483, 0, 0.4212], ["Fe", "2a", 0.2525, 0.5008, 0.921], ["Nb", "2a", 0.2476, 0.3386, 0.4357], ["Nb", "2a", 0.249, 0.1616, 0.9341], ["Nb", "2a", 0.2514, 0.8384, 0.9289], ["Nb", "2a", 0.2526, 0.6614, 0.4294], ["O", "2a", 0.0684, 0.0983, 0.6502], ["O", "2a", 0.0689, 0.402, 0.1545], ["O", "2a", 0.079, 0.7447, 0.12], ["O", "2a", 0.0797, 0.7556, 0.6191], ["O", "2a", 0.095, 0.081, 0.1303], ["O", "2a", 0.1035, 0.419, 0.6416], ["O", "2a", 0.4021, 0.5815, 0.6315], ["O", "2a", 0.4048, 0.918, 0.1291], ["O", "2a", 0.4198, 0.2437, 0.6271], ["O", "2a", 0.4205, 0.2548, 0.1272], ["O", "2a", 0.4284, 0.5968, 0.1446], ["O", "2a", 0.4317, 0.9009, 0.6448]], "relaxed_in": "r²SCAN+U (U = 1.7 eV on Mn and 2.5 eV on Fe)", "starting_structure": "a calculated one from the Materials Project"}, "ground_state": {"method": "r²SCAN+U", "program": "our DFT code", "energy_above_hull_meV_per_atom": 1, "magnetic_order": "antiferromagnetic"}, "notes_on_the_results": {"notes": ["The remaining notes are on the crystal's structure and ground state.", "The crystal's structure is within 0.1 Å of space group P2_12_12.", "The crystal's relaxation began in space group P2_12_12 with 36 atoms in the primitive cell, and didn't keep that symmetry.", "The electrons with a U may settle in several states, and this is the lowest that a search found in this cell."]}, "run_times": {"this_property": ["Our DFT code, r²SCAN+U single point with density of states (72 atoms, 45 k-points, 240-point k-mesh for the density of states, spin-polarised): 39 min on 16 vCPUs (AMD EPYC)."]}}